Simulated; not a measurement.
{"formula": "Ti6ZnAl", "space_group": "P4/mmm", "property": "magnetic moments under pressure", "method": {"name": "r²SCAN, from cells of slightly less and more volume with the shape and atoms relaxed, at 0 K", "program": "dft", "known_error": "In our tests of r²SCAN on three strongly magnetic metals, the net moment's fall with pressure was within 12% of the measured one in two of them, but three times too small in YFe₂, and in 29 crystals whose d ln m/d ln V was 1 or more, another meta-GGA found no magnetic order in half, and typically differed by a factor of two in the rest."}, "notes": ["The remaining notes are on the crystal's structure and ground state.", "r²SCAN can give a metal moments that are too large, or that the real one lacks, and can choose the wrong order."], "values": {"log_moment_slope_with_log_volume": 4.59, "hydrostatic_bulk_modulus_GPa": 108}, "structure": {"cell": {"a": 4.041, "c": 8.023}, "sites": [["Ti", "1a", 0, 0, 0], ["Ti", "1b", 0, 0, 0.5], ["Ti", "4i", 0, 0.5, 0.2491], ["Zn", "1c", 0.5, 0.5, 0], ["Al", "1d", 0.5, 0.5, 0.5]], "relaxed_in": "r²SCAN", "starting_structure": "a calculated one from the Alexandria database"}, "ground_state": {"method": "r²SCAN", "program": "dft", "energy_above_hull_meV_per_atom": 20, "magnetic_order": "antiferromagnetic"}, "notes_on_the_results": {"notes": ["With 2% less and more volume (steps of 0.02 in ln V), and the shape and atoms relaxed, in the same magnetic order, the pressure changes by +2.23 and −2.07 GPa, which is a bulk modulus of 108 GPa. Each 1% of volume changes a by 0.36% and c by 0.29%.", "The integral of the spin density's size, which is 0.40 μB per atom, changes by −9.57% when squeezed and by +8.78% when stretched, so d ln m/d ln V is 4.59."]}, "run_times": {"this_property": ["r²SCAN relaxation in a fixed cell, 5 runs (8 atoms, 648 k-points, spin-polarised): from 15 s (1 step) to 32 s (3 steps) on 16 vCPUs (AMD EPYC), summing to 1.8 min."]}}